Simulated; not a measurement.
{"formula": "Li4SrP2", "space_group": "R-3m", "property": "elastic stiffness", "method": {"name": "r²SCAN, from the stresses under strains of about 1% with the atoms relaxed, at 0 K", "program": "dft", "known_error": "In our tests of r²SCAN on semiconductors and insulators without moments, the bulk modulus was typically 6% from the measured one (167 crystals), and the shear modulus 4%, mostly too high (57)."}, "notes": ["The constants are the independent ones, in Voigt's notation, with x along a and y in the plane of a and b.", "The first three moduli are a polycrystal's, as Hill's means of Reuss's and Voigt's bounds, and they give the sound speeds and the Debye temperature. The hydrostatic bulk modulus is a single crystal's, in the limit of zero pressure. The minimum conductivity is Cahill's estimate of what vibrations alone would carry in the same solid fully disordered, at high temperature, and isn't the crystal's.", "An elastically stable crystal can still have unstable vibrations.", "The remaining notes are on the crystal's structure and ground state.", "The gap in r²SCAN is typically 20 to 30% too narrow, by our tests."], "values": {"bulk_modulus_GPa": 44.3, "shear_modulus_GPa": 38.3, "young_modulus_GPa": 89.1, "poisson_ratio": 0.16, "elastically_stable": true, "elastic_constants_GPa": {"C11": 108, "C12": 19.3, "C13": 11.4, "C33": 99.1, "C44": 30.3, "C14": 3.7}, "density_g_per_cm3": 2.36, "hydrostatic_bulk_modulus_GPa": 44.2, "bulk_modulus_bounds_GPa": [44.2, 44.4], "shear_modulus_bounds_GPa": [37.3, 39.2], "universal_anisotropy_index": 0.26, "bulk_over_shear_modulus": 1.16, "young_moduli_along_x_y_z_GPa": [103, 103, 97.1], "linear_compressibilities_along_x_y_z_per_TPa": [7.09, 7.09, 8.46], "longitudinal_sound_speed_km_per_s": 6.35, "transverse_sound_speed_km_per_s": 4.02, "mean_sound_speed_km_per_s": 4.43, "debye_temperature_K": 505, "minimum_lattice_thermal_conductivity_W_per_m_K": 1.2}, "structure": {"cell": {"a": 4.284, "c": 23.526}, "sites": [["Li", "6c", 0, 0, 0.1377], ["Li", "6c", 0, 0, 0.4298], ["Sr", "3a", 0, 0, 0], ["P", "6c", 0, 0, 0.2458]], "relaxed_in": "r²SCAN", "starting_structure": "a calculated one from the Materials Project"}, "ground_state": {"method": "r²SCAN", "program": "dft", "energy_above_hull_meV_per_atom": 0, "magnetic_order": "none"}, "run_times": {"this_property": ["r²SCAN relaxation in a fixed cell for the elastic constants (7 atoms, 196 k-points, 4 steps): 6 s on 16 vCPUs (Intel Xeon).", "r²SCAN relaxation in a fixed cell for the elastic constants, 3 runs (7 atoms, 196 k-points): from 9 s to 12 s (both of those: 4 steps) on 4 vCPUs (Intel Xeon), summing to 33 s.", "Together these used 3.8 vCPU-minutes."]}}